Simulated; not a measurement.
{"formula": "La2Co3RuAs4", "space_group": "P-4m2", "property": "Bader charges", "method": {"name": "r²SCAN, with Bader's analysis of the density", "program": "our DFT code", "known_error": "In our tests on over 100 crystals, our DFT code's and VASP's mean charges of an element differed by 0.01 e in the median, and by about 0.3 e at most, in perchlorates, where our DFT code's match a calculation with all the electrons."}, "notes": ["Sites are numbered by element in the order of the structure's list, and are given only where an element's atoms differ by 0.05 e or more.", "A Bader charge is not an oxidation state: in a salt it's usually smaller, and in an alloy it also counts how the atoms share the space.", "Our own script averages the atoms' charges, and gives any maximum of the density on a bond between two like atoms of a non-metal or metalloid to those atoms.", "Electrons between the atoms, as in an electride, count as an atom's unless the density has a maximum there.", "The remaining notes are on the crystal's structure and ground state.", "r²SCAN puts the magnetic metals Cr, Fe and Co too low in energy beside many of their compounds, so one that has been made can seem unstable, most of all where that element is among its competing phases.", "r²SCAN can give a metal moments that are too large, or that the real one lacks, and can choose the wrong order."], "values": {"mean_charges_e": {"La": 1.53, "Co": -0.09, "Ru": -0.37, "As": -0.61}, "charges_of_unlike_sites_e": {"Co1": 0.04, "Co2": -0.16, "As1": -0.53, "As2": -0.53, "As3": -0.68}, "mean_basin_volumes_Å3": {"La": 19.9, "Co": 13.0, "Ru": 18.1, "As": 18.3}}, "structure": {"cell": {"a": 4.212, "c": 9.582}, "sites": [["La", "2g", 0, 0.5, 0.2587], ["Co", "1a", 0, 0, 0], ["Co", "2g", 0, 0.5, 0.6099], ["Ru", "1b", 0.5, 0.5, 0], ["As", "1c", 0.5, 0.5, 0.5], ["As", "1d", 0, 0, 0.5], ["As", "2g", 0, 0.5, 0.8627]], "relaxed_in": "r²SCAN", "starting_structure": "a calculated one from the Alexandria database"}, "ground_state": {"method": "r²SCAN", "program": "our DFT code", "energy_above_hull_meV_per_atom": 116, "magnetic_order": "antiferromagnetic"}, "run_times": {"this_property": ["Our DFT code, r²SCAN single point with Bader charges (20 atoms, 288 k-points, spin-polarised): 5.0 min on 16 vCPUs (Intel Xeon)."]}}